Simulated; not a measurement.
{"series": "Si adatoms on metals' hcp (10-10) faces", "what_changes": "the substrate's metal", "about": "These values are gathered from the members' own records, and the series may have further members that aren't given here. A pair of members is compared in the methods that have both. The methods disagree on it if two put it in opposite orders, each by more than any stated margin, and it's otherwise too close to tell if one is within that margin. Signs are counted likewise. A percentage is null where the mean size is within the margin. Agreement between methods doesn't show that they're right.", "quantities": [{"quantity": "barrier for hopping, in the easiest direction, in eV", "methods_and_checks": ["Plane-wave PAW in the DFT code. Sites and paths were searched on a learned potential that was corrected to each member's first method, and were converged in every semilocal one, while any hybrid's values are single points. A barrier for hopping is the highest saddle on the lowest route that was found from the adatom's lowest site to a copy of it, less that site's energy. On flat faces, mostly of metals, r²SCAN+rVV10's barriers have a median error of 26% against 87 measurements, which misses our mark of 20%."], "members": [{"member": "Co(10-10)", "RPBE": 0.369, "r²SCAN+rVV10": 0.262}, {"member": "Ru(10-10)", "note": "Its own record lists a doubt.", "PBEsol": 0.591, "r²SCAN+rVV10": 0.623, "RPBE": 0.555}], "agreement": {"margin": 0.02, "r²SCAN+rVV10 against RPBE": {"on_each_member's_sign": {"agree": 2, "disagree": 0}, "on_each_pair's_order": {"agree": 1, "disagree": 0}, "mean_difference": -0.0195, "mean_absolute_difference_as_percent_of_the_mean_size": 18.9, "mean_absolute_difference_in_changes_between_members_as_percent_of_their_mean_size": 94.1}}}, {"quantity": "barrier for hopping, in any other direction, in eV", "methods_and_checks": ["Plane-wave PAW in the DFT code. Sites and paths were searched on a learned potential that was corrected to each member's first method, and were converged in every semilocal one, while any hybrid's values are single points. A barrier for hopping is the highest saddle on the lowest route that was found from the adatom's lowest site to a copy of it, less that site's energy. On flat faces, mostly of metals, r²SCAN+rVV10's barriers have a median error of 26% against 87 measurements, which misses our mark of 20%."], "members": [{"member": "Co(10-10)", "RPBE": 1.027, "r²SCAN+rVV10": 1.146}, {"member": "Ru(10-10)", "note": "Its own record lists a doubt.", "PBEsol": 1.305, "r²SCAN+rVV10": 1.323, "RPBE": 1.142}], "agreement": {"margin": 0.02, "r²SCAN+rVV10 against RPBE": {"on_each_member's_sign": {"agree": 2, "disagree": 0}, "on_each_pair's_order": {"agree": 1, "disagree": 0}, "mean_difference": 0.15, "mean_absolute_difference_as_percent_of_the_mean_size": 13.8, "mean_absolute_difference_in_changes_between_members_as_percent_of_their_mean_size": 53.9}}}, {"quantity": "adsorption energy, in eV", "methods_and_checks": ["Plane-wave PAW in the DFT code. Sites and paths were searched on a learned potential that was corrected to each member's first method, and were converged in every semilocal one, while any hybrid's values are single points. An adsorption energy is from the clean slab and the free atom, and is negative where the atom binds. Against 26 measured adsorption energies of metal atoms, nearly all on metals, r²SCAN+rVV10's median error is 26% (0.53 eV; always guessing the measured median gives 15%), and it binds too strongly in 21. That misses our mark of 10%."], "members": [{"member": "Co(10-10)", "RPBE": -4.979, "r²SCAN+rVV10": -5.504}, {"member": "Ru(10-10)", "note": "Its own record lists a doubt.", "PBEsol": -6.629, "r²SCAN+rVV10": -6.451, "RPBE": -5.676}], "agreement": {"margin": 0.02, "all methods": {"on_each_member's_sign": {"agree": 2, "disagree": 0}, "on_each_pair's_order": {"agree": 1, "disagree": 0}}, "r²SCAN+rVV10 against RPBE": {"on_each_member's_sign": {"agree": 2, "disagree": 0}, "on_each_pair's_order": {"agree": 1, "disagree": 0}, "mean_difference": -0.65, "mean_absolute_difference_as_percent_of_the_mean_size": 12.2, "mean_absolute_difference_in_changes_between_members_as_percent_of_their_mean_size": 35.9}}}]}